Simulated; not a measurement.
{"formula": "MnSO4", "space_group": "Cmcm", "property": "altermagnetism and spin splitting", "method": {"name": "r²SCAN+U (U = 1.7 eV on Mn)", "program": "dft", "known_error": "Its classing of a given order agreed with a second analysis for all 137 antiferromagnets in our tests, and r²SCAN overstated the largest splitting by 40% in the one metal that we set against photoemission (Yang et al., arXiv:2405.12575)."}, "notes": ["These values belong to the calculated collinear order, which may well not be the real one, and another order would have others.", "In the calculated order, spins are opposed in all of the Mn–Mn pairs at 3.41 Å and in none at 4.83 Å. The real crystal's pattern can be another.", "A mean splitting is over a k-mesh with points where symmetry allows no splitting, which in our tests made it typically 5% too low, and can hide most of a small one.", "The search can miss an order that alternates from cell to cell, which would be no altermagnet. In our tests on 166 altermagnets that such a search had put below all other sorts of order, a missed one cut that lead by over 25% in a quarter of them, and lay below the altermagnet in two.", "The remaining notes are on the crystal's structure and ground state.", "In our tests on oxides of divalent Mn or Ni, the gap in r²SCAN with a U was mostly too narrow, by up to 1.8 eV.", "r²SCAN+U can choose the wrong magnetic order, or give one to a crystal that really has none."], "caution": "The crystal's structure or ground state is in some doubt; see the notes after the results.", "structure": {"cell": {"a": 5.287, "b": 8.078, "c": 6.827}, "sites": [["Mn", "4a", 0, 0, 0], ["S", "4c", 0, 0.3535, 0.25], ["O", "8f", 0, 0.2543, 0.0711], ["O", "8g", 0.2301, 0.4621, 0.25]], "relaxed_in": "r²SCAN+U (U = 1.7 eV on Mn)", "starting_structure": "a measured one from the Crystallography Open Database"}, "values": {"is_altermagnet": true, "largest_spin_moment_within_a_sphere_μB": 4.24, "wave_type": "d", "mean_splitting_in_the_top_1_eV_of_filled_states_eV": 0.011, "mean_splitting_in_the_bottom_1_eV_of_empty_states_eV": 0.01, "largest_splitting_in_those_filled_states_eV": 0.057, "is_clearly_below_other_sorts_of_order": null, "best_other_order_less_best_altermagnet_meV_per_magnetic_atom": 0.7}, "measured": ["Measured: ordered moment 4.8 μB (for Mn, at 4.2 K, by neutron diffraction, on a polycrystal).", "Measured: ordered moment 4.8 μB (for Mn, 4.2 K, neutron powder diffraction).", "Measured: ordered moment 4.8 μB (orthorhombic, for Mn, 4.2 K)."], "ground_state": {"method": "r²SCAN+U", "program": "dft", "energy_above_hull_meV_per_atom": 0, "magnetic_order": "antiferromagnetic"}, "notes_on_the_results": {"notes": ["It is an altermagnet, of d-wave type. No translation or inversion takes one spin's atoms to the other's, but a twofold rotation does. So the two spins' bands are split, with a sign that changes across two surfaces through Γ. Of the orders that were searched, the best that isn't an altermagnet lies 0.8 meV per Mn higher. That compares the best order of each sort on the structure and k-points of the search's rougher runs, and so leaves out what each gains by relaxing. Some planes of its magnetic atoms lie 4.4 Å apart, and with the spins reversed in every other period across those it would be no altermagnet. With no atom moved, that order lies 0.7 meV per Mn higher. The energy that is given for the best other order counts that one too.", "The splittings leave out spin–orbit coupling, and are between each band and the same band of the other spin at its k-point. The largest splitting found in the top 1 eV of the filled states is 0.057 eV, between −0.80 and −0.74 eV from the valence top, at a point near k = (0.4, 0.72, 0.28). Bands are paired in order of energy, which understates a splitting where they cross. Here k is in the reciprocal axes of the conventional cell.", "The remaining notes are on the crystal's structure and ground state.", "In rougher runs, whose k-points may differ, another magnetic order has nearly the lowest one's energy, and a gap in r²SCAN+U that is about 0.6 eV narrower."]}, "run_times": {"this_property": ["r²SCAN+U single point (12 atoms, 128 k-points, spin-polarised): 38 s on 4 vCPUs (Intel Xeon).", "r²SCAN+U single point (24 atoms, 64 k-points, spin-polarised): 19 s on 16 vCPUs (AMD EPYC).", "Together these used 7.6 vCPU-minutes."]}}